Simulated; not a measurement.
{"formula": "Ca2Pt4GeSi3", "space_group": "P-4m2", "property": "electric field gradients and quadrupole couplings", "method": {"name": "r²SCAN", "program": "dft", "known_error": "These runs use's own PAW data, which differ from the ground state's."}, "notes": ["The gradients are for atoms at rest. Vzz is the tensor's principal value of largest size. A coupling is the size of eQVzz/h, for the isotope's tabulated quadrupole moment Q (Stone, IAEA, INDC(NDS)-0833, 2021). A site's number counts its element's sites in the structure's order.", "Spin–orbit coupling is left out, which can move the gradients at and beside Pt. In our tests it moved some heavy elements' by next to nothing, and Bi's in Bi₂Se₃ by over half."], "caution": "Some of these results are doubtful; see the notes after them.", "values": {"sites": {"Ca": {"Vzz_1e21_V_per_m2": 1.23, "asymmetry": 0.15, "isotope": "43Ca", "quadrupole_coupling_size_MHz": 1.21, "highest_NQR_line_MHz": 0.258}, "Pt1": {"Vzz_1e21_V_per_m2": 5.94, "asymmetry": 0.0, "Vzz_axis": "along c"}, "Pt2": {"Vzz_1e21_V_per_m2": 6.11, "asymmetry": 0.0, "Vzz_axis": "along c"}, "Pt3": {"Vzz_1e21_V_per_m2": -6.7, "asymmetry": 0.36, "Vzz_axis": "along c (towards a neighbouring Si)"}, "Ge": {"Vzz_1e21_V_per_m2": -7.8, "asymmetry": 0.0, "isotope": "73Ge", "quadrupole_coupling_size_MHz": 36.9, "highest_NQR_line_MHz": 6.16}, "Si1": {"Vzz_1e21_V_per_m2": -3.01, "asymmetry": 0.0}, "Si2": {"Vzz_1e21_V_per_m2": -1.42, "asymmetry": 0.02}}}, "structure": {"cell": {"a": 4.223, "c": 9.932}, "sites": [["Ca", "2g", 0, 0.5, 0.2528], ["Pt", "1a", 0, 0, 0], ["Pt", "1b", 0.5, 0.5, 0], ["Pt", "2g", 0, 0.5, 0.6313], ["Ge", "1c", 0.5, 0.5, 0.5], ["Si", "1d", 0, 0, 0.5], ["Si", "2g", 0, 0.5, 0.872]], "relaxed_in": "r²SCAN", "starting_structure": "a calculated one from the Alexandria database"}, "ground_state": {"method": "r²SCAN", "program": "dft", "energy_above_hull_meV_per_atom": 8, "magnetic_order": "none"}, "notes_on_the_results": {"notes": ["By Löwdin's projections in the DFT code, Pt1's d orbitals hold 9.01 electrons, and dxy + dx²−y² − (dxz + dyz)/2 − dz² is −0.07, with z along the axis of Vzz; Pt2's d orbitals hold 9.01 electrons, and dxy + dx²−y² − (dxz + dyz)/2 − dz² is −0.07, with z along the axis of Vzz; Pt3's d orbitals hold 8.96 electrons, and dxy + dx²−y² − (dxz + dyz)/2 − dz² is −0.05, with z along the axis of Vzz. These counts move charge from anions to cations, so they compare only between sites with like neighbours, and to about 0.03 electron. A positive imbalance makes Vzz more positive, but uneven p orbitals, which aren't counted, often outweigh it.", "The gradient at Pt1, Pt2 and Pt3 is what is left of large parts that cancel.", "At Ca, Ge, Si1 and Si2, a coarser mesh of k-points may change the gradient by up to a quarter, or by 0.04 × 10²¹ V/m² where it is small.", "We haven't compared a gradient at Pt1, Pt2 and Pt3 with measurement, so the known error doesn't cover it."]}, "run_times": {"this_property": ["r²SCAN single point with electric field gradients (10 atoms, 2,250 k-points): 1.9 min on 4 vCPUs (Intel Xeon).", "r²SCAN single point with electric field gradients on a coarser k-mesh as a check (10 atoms, 1,024 k-points): 86 s on 4 vCPUs (Intel Xeon).", "r²SCAN single point (10 atoms, 486 k-points): 36 s on 4 vCPUs (AMD EPYC).", "Together these used 16 vCPU-minutes."]}}